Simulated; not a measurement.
{"series": "Loss of Cl from ZrClₙF₄₋ₙ as a radical, in the gas", "what_changes": "the number of Cl ligands, n", "about": "These values are gathered from the members' own records, and the series may have further members that aren't given here. A pair of members is compared in the methods that have both. The methods disagree on it if two put it in opposite orders, each by more than any stated margin, and it's otherwise too close to tell if one is within that margin. Signs are counted likewise. A percentage is null where the mean size is within the margin. Agreement between methods doesn't show that they're right.", "quantities": [{"quantity": "the reaction's enthalpy at 298 K, in kJ/mol", "methods_and_checks": ["Single points, in Gaussian bases, on PBE0-D3(BJ) structures, with shared vibrational and spin–orbit terms. CCSD(T) is in a triple-zeta basis, with MP2's correction to quadruple zeta. A member may never have been made. The check that follows covers only the members that are marked as within it. On 30 measured transition metals' bond enthalpies (nearly all to F, Cl or methyl, and none of them to Zr or Hf), ωB97M-V is off by a mean of 18 kJ/mol (4.8%), and passes the marks that were set beforehand."], "members": [{"member": "ZrF3Cl", "ωB97M-V": 495.5, "PBE0-D3(BJ)": 490.5, "r²SCAN-D4": 497.8, "ωB97M(2)": 492.2, "CCSD(T)": 489.7}, {"member": "ZrF2Cl2", "ωB97M-V": 486.8, "PBE0-D3(BJ)": 483.7, "r²SCAN-D4": 491.5, "ωB97M(2)": 484.5, "CCSD(T)": 481.6}, {"member": "ZrFCl3", "ωB97M-V": 479.0, "PBE0-D3(BJ)": 477.7, "r²SCAN-D4": 485.8, "ωB97M(2)": 477.7, "CCSD(T)": 474.7}, {"member": "ZrCl4", "ωB97M-V": 473.1, "PBE0-D3(BJ)": 473.3, "r²SCAN-D4": 481.3, "ωB97M(2)": 473.0, "CCSD(T)": 469.7}], "agreement": {"margin": 4.0, "all methods": {"on_each_member's_sign": {"agree": 4, "disagree": 0}, "on_each_pair's_order": {"agree": 6, "disagree": 0}}, "PBE0-D3(BJ) against ωB97M-V": {"on_each_member's_sign": {"agree": 4, "disagree": 0}, "on_each_pair's_order": {"agree": 6, "disagree": 0}, "mean_difference": -2.3, "mean_absolute_difference_as_percent_of_the_mean_size": 0.5, "mean_absolute_difference_in_changes_between_members_as_percent_of_their_mean_size": 23.2}, "r²SCAN-D4 against ωB97M-V": {"on_each_member's_sign": {"agree": 4, "disagree": 0}, "on_each_pair's_order": {"agree": 6, "disagree": 0}, "mean_difference": 5.5, "mean_absolute_difference_as_percent_of_the_mean_size": 1.1, "mean_absolute_difference_in_changes_between_members_as_percent_of_their_mean_size": 26.4}, "ωB97M(2) against ωB97M-V": {"on_each_member's_sign": {"agree": 4, "disagree": 0}, "on_each_pair's_order": {"agree": 6, "disagree": 0}, "mean_difference": -1.75, "mean_absolute_difference_as_percent_of_the_mean_size": 0.4, "mean_absolute_difference_in_changes_between_members_as_percent_of_their_mean_size": 14.1}, "CCSD(T) against ωB97M-V": {"on_each_member's_sign": {"agree": 4, "disagree": 0}, "on_each_pair's_order": {"agree": 6, "disagree": 0}, "mean_difference": -4.68, "mean_absolute_difference_as_percent_of_the_mean_size": 1.0, "mean_absolute_difference_in_changes_between_members_as_percent_of_their_mean_size": 10.8}}}, {"quantity": "the length of the bond that breaks, in Å", "methods_and_checks": ["Relaxed in PBE0-D3(BJ), in the DFT code. On 33 measured gas-phase bond lengths, PBE0-D3(BJ) is off by a mean of 0.009 Å (0.5%), and passes the marks that were set beforehand."], "members": [{"member": "ZrF3Cl", "PBE0-D3(BJ)": 2.342}, {"member": "ZrF2Cl2", "PBE0-D3(BJ)": 2.332}, {"member": "ZrFCl3", "PBE0-D3(BJ)": 2.324}, {"member": "ZrCl4", "PBE0-D3(BJ)": 2.316}]}]}